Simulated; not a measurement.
{"formula": "Mn(C4H4N2)2(SeCN)2", "space_group": "C2/m", "property": "lattice thermal conductivity", "of": {"temperature_K": 600}, "method": {"name": "the phonons' Boltzmann equation with three-phonon, four-phonon and isotope scattering but none by spins, and wave-like tunnelling between branches, on forces from r²SCAN+rVV10", "program": "The DFT code, phono3py 4.13 and FourPhonon 1.3, with our own scripts for the force constants", "known_error": "In our tests near 300 K, some in PBEsol, crystals that were too anharmonic for this method or had imaginary modes came out at 0.3 to 4 times the measured value."}, "notes": ["The forces are those of the antiferromagnetic state that was calculated, at 0 K. Heat that the spins carry is left out, and so is their scattering of phonons. That scattering would lower the lattice's part, above all where the spins are disordered. In our test at 300 K, MnF₂, MnO and MnTe, and NiO and Fe₂O₃ with a U, came out at 0.7 to 1.4 times their measured conductivities, but Cr₂O₃ at 3.4 times.", "An element's sites are numbered in the order in which the structure lists them.", "Wavevectors q are in the reciprocal axes of the conventional cell.", "The remaining notes are on the crystal's structure and ground state.", "Without a U, the gap in r²SCAN+rVV10 of a compound with moments on an open d shell can be several times too narrow.", "r²SCAN+rVV10 can choose the wrong magnetic order, or give one to a crystal that really has none."], "caution": "Some of these results are doubtful; see the notes after them.", "structure": {"cell": {"a": 10.308, "b": 10.465, "c": 6.937, "beta": 116.27}, "sites": [["Mn", "2a", 0, 0, 0], ["C", "4i", 0.2017, 0, 0.5041], ["C", "8j", 0.1186, 0.2329, 0.839], ["C", "8j", 0.2113, 0.3257, 0.829], ["N", "4i", 0.0956, 0, 0.3402], ["N", "8j", 0.157, 0.1568, 0.01], ["H", "8j", 0.0119, 0.2187, 0.7079], ["H", "8j", 0.1785, 0.3861, 0.6883], ["Se", "4i", 0.3677, 0, 0.7403]], "relaxed_in": "r²SCAN+rVV10", "starting_structure": "a measured one from the Crystallography Open Database"}, "values": {"conductivity_W_per_m_K": null}, "ground_state": {"method": "r²SCAN+rVV10", "program": "dft", "energy_above_hull_meV_per_atom": 265, "magnetic_order": "antiferromagnetic"}, "notes_on_the_results": {"notes": ["The conductivity isn't settled, since at 600 K the calculated widths of its phonons are on average 52.4% of their frequencies, counting none as over 100%, and we trust this perturbation theory only up to 8%. Without four-phonon scattering, whose calculated rates are unsure once they are so high, the mean width would be 9.0%. The fitted force constants give no imaginary phonon.", "Much of the heat would pass by tunnelling between modes, which this method overestimates in a crystal of weakly bound layers, chains or molecules. The solution itself came to 2.47 W/(m K), as a mean over directions. That and the figures below may be far off, and count as no values. In our tests, crystals that were too anharmonic mostly came out at 0.4 to 0.9 times their measured conductivities, but CuI at 4 times. The force constants were fitted to the forces in 36 randomly displaced supercells, with Born charges found by perturbation theory with PBEsol+U, on the crystal as relaxed in that, with a U of 3.9 eV on Mn.", "By direction, the solution came to 1.72 W/(m K) along a, 1.49 along b and 2.51 along c, and its principal values are 1.00, 1.49 and 4.92. The lowest lies 25° from a. The lowest isn't settled, since much of it is tunnelling between modes, which this method overestimates across weakly bound layers or chains.", "The heat capacity is 2.26 MJ/(m³ K). In displacements as large as classical thermal motion's, the cubic forces are 20% of the harmonic ones. The strongest bonds set that figure, which says little of a loosely held atom. Over all the modes, most of which carry little heat, the phonons' widths are on average 52.4% of their frequencies, and would be 9.0% without four-phonon scattering. Four-phonon collisions make 61% of the scattering of those that carry the heat.", "Half of the heat is carried by phonons below 78 cm⁻¹, and nine tenths below 226, in a spectrum that reaches 3193 and whose widest gap runs from 2089 to 3171. Half is carried by free paths of over 0.25 nm, in modes that hold 2.5% of the heat capacity. Half is carried by phonons that are faster than 1.9 km/s, and half by those that live longer than 0.15 ps. These medians follow whichever modes still carry the heat, so more scattering can raise them.", "By frequency, in steps of 100 cm⁻¹ from zero, the shares of the heat are 54, 26, 13, 1, 1, 0 and 1%, with 4% above 700. By branch, counted from the lowest at each wavevector, the first 6 carry 8, 8, 3, 15, 4 and 4%, and the other 75 together 57%.", "These are the 8 modes with the largest shares of the heat on this mesh of 350 wavevectors, each with its number of equivalent wavevectors, its frequency, speed and lifetime, and their joint share: branch 4 at q = (1/5, 0, 0), ×2, 31 cm⁻¹, 3.9 km/s, 1.5 ps, 6.4%; branch 1 at q = (0, 0, 1/7), ×2, 3 cm⁻¹, 4.7 km/s, 0.60 ps, 4.0%; branch 4 at q = (0, 0, 1/7), ×2, 28 cm⁻¹, 3.4 km/s, 0.85 ps, 3.0%; branch 1 at q = (0, 1/5, 0), ×2, 2 cm⁻¹, 3.3 km/s, 0.70 ps, 2.1%; branch 2 at q = (2/5, 0, −1/7), ×2, 27 cm⁻¹, 2.3 km/s, 1.2 ps, 1.3%; branch 4 at q = (1/5, 1/5, 0), ×4, 38 cm⁻¹, 1.7 km/s, 0.83 ps, 1.1%; branch 2 at q = (1/5, 0, 0), ×2, 18 cm⁻¹, 2.3 km/s, 0.71 ps, 1.1%; branch 2 at q = (1/5, 2/5, 0), ×4, 31 cm⁻¹, 2.2 km/s, 0.46 ps, 0.9%. The modes nearest Γ also stand for the longer waves that the mesh misses, so their shares, and those of the lowest frequencies, depend on the mesh. The four-phonon rates are sampled at random, so the lifetime and share of a mode that is scattered mostly that way can be far off.", "It would be 9% higher without four-phonon scattering, the same with one isotope of each element, and the same by relaxation times, which treat every collision as resisting the flow. Tunnelling between modes gives 98% of it, or 2.4 W/(m K), which is left out of the shares of the heat above. In grains of 100 nm, whose walls scatter every phonon, it is 2.47 W/(m K), or 100% as much. That includes 2.4 W/(m K) of tunnelling, which was calculated again with the walls' scattering added to the modes' widths. Of the heat in those grains, tunnelling aside, half is carried below 81 cm⁻¹ and nine tenths below 226, and the lowest three branches carry 19%. Tunnelling isn't calculated again for the mean values without four-phonon scattering and with one isotope of each element, but is held at 2.4 W/(m K).", "By the fitted force constants, the lowest optical mode at Γ is 23 cm⁻¹, moving the atoms mostly along b, with 80% of its kinetic energy on Se and 15% on C; and the lowest mode of the waves that double the cell, at q = (0, 0, 1/2), is 20 cm⁻¹, moving the atoms mostly along b, with 46% of its kinetic energy on Se, 24% on C (12% on C3 and 12% on C2) and 19% on N (13% on N2). Under 40 cm⁻¹ the fit can be off by tens of cm⁻¹, and can hide a weak instability. A mode can be low because its atoms are heavy, so these shares needn't show which atom is held most loosely.", "At 600 K its phonons are strongly damped. Heat then also shifts their frequencies, which is left out, and can change the value by a third or more. The widths and the four-phonon share may be too high, and the conductivity too low, since the crystal has stiff bonds, with phonons up to 3193 cm⁻¹, and where such bonds swing, as in a molecular ion, this method can overstate four-phonon scattering. Hydrogen's zero-point motion is large, and its effect on the force constants is left out. In our test, r²SCAN gave LiH 1.5 times its measured conductivity, and NaH 3 times a pressed pellet's.", "In its harmonic spectrum, by frozen waves, a mode at Γ or on the zone's boundary is too soft, beside the calculation's noise, to be sure of its frequency or that it's real.", "The remaining notes are on the crystal's structure and ground state.", "Its volume ends 5% smaller than in the measured structure from which it began. The calculation leaves out thermal and zero-point expansion."]}, "run_times": {"this_property": ["Drawing of randomly displaced supercells: 5 s on 4 vCPUs (AMD EPYC).", "r²SCAN+rVV10 single point, 40 runs (spin-polarised): from 25 s (216 atoms, 2 k-points) to 2.5 min (270 atoms, 2×2×2 k-mesh) on 16 vCPUs (AMD EPYC), summing to 38 min.", "PBEsol+U single point (54 atoms, 18 k-points, spin-polarised): 10 s on 16 vCPUs (AMD EPYC).", "PBEsol+U relaxation, 3 runs (54 atoms, spin-polarised): from 16 s (18 k-points, 2 steps) to 46 s (18 k-points, 13 steps) on 16 vCPUs (AMD EPYC), summing to 92 s.", "PBEsol+U single point with band energies, 2 runs (54 atoms, 60 k-points, spin-polarised): 43 s (bands at 44 k-points) and 49 s (bands at 58 k-points) on 16 vCPUs (AMD EPYC).", "PBEsol+U DFPT permittivity and Born charges with their ground state (54 atoms, 24 k-points, further k-points of its own for the field's response, spin-polarised): 70 s on 16 vCPUs (AMD EPYC).", "phono3py and FourPhonon, phonon Boltzmann transport with three-phonon scattering and randomly sampled four-phonon processes, after a fit of force constants to given forces (27 atoms, 350 three-phonon q-points): 9.1 min on 16 vCPUs (Intel Xeon).", "Together these used 14 vCPU-hours."]}}